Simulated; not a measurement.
{"formula": "Ti5NbCo4", "space_group": "P4/mmm", "property": "magnetocrystalline anisotropy and orbital moments", "method": {"name": "r²SCAN with spin–orbit coupling, in the projected form, by second variation, summed by tetrahedra", "program": "dft", "known_error": "On 20 ferromagnetic metals in our tests, given their measured structures and orders, it had the measured easy direction for 16 and the anisotropy constant within a factor of two for 10, but another order can reverse its sign. r²SCAN has no unique form for spins that can tilt. On 60 random magnets with small cells, in the DFT code but with smearing, older PAW data and coarser k-meshes, the spin–orbit part in its multicollinear form, which we trust less, differed from the projected form's by a median of 21%, and had the other sign for 6. In the projected form, second variation came within 10% of self-consistent runs for 56 of the 58 of those that had both."}, "notes": ["The anisotropy is for 0 K, and includes the dipolar energy. We haven't tested the orbital moments against measurements.", "An element's sites are numbered as they come in the structure.", "The remaining notes are on the crystal's structure and ground state.", "r²SCAN puts the magnetic metals Cr, Fe and Co too low in energy beside many of their compounds, so one that has been made can seem unstable, most of all where that element is among its competing phases.", "r²SCAN can give a metal moments that are too large, or that the real one lacks, and can choose the wrong order."], "caution": "Some of these results are doubtful; see the notes after them.", "values": {"anisotropy_constant_MJ_per_m3": -0.019, "anisotropy_energy_meV_per_magnetic_atom": -0.0041, "easy_plane_at_right_angles_to": "c", "direction_is_clear_of_the_k_point_error": false, "spin_magnetisation_T": 0.29, "orbital_moments_μB": {"spins along c": {"Ti1": -0.012, "Ti2": -0.012, "Ti3": -0.008, "Nb": -0.005, "Co1": 0.043, "Co2": 0.042}, "spins along a": {"Ti1": -0.012, "Ti2": -0.012, "Ti3": -0.008, "Nb": 0.0, "Co1": 0.043, "Co2": 0.044}}}, "structure": {"cell": {"a": 2.984, "c": 15.948}, "sites": [["Ti", "1a", 0, 0, 0], ["Ti", "2g", 0, 0, 0.1874], ["Ti", "2g", 0, 0, 0.3752], ["Nb", "1d", 0.5, 0.5, 0.5], ["Co", "2h", 0.5, 0.5, 0.0936], ["Co", "2h", 0.5, 0.5, 0.2824]], "relaxed_in": "r²SCAN", "starting_structure": "a calculated one from the Alexandria database"}, "ground_state": {"method": "r²SCAN", "program": "dft", "energy_above_hull_meV_per_atom": 18, "magnetic_order": "ferromagnetic"}, "notes_on_the_results": {"notes": ["Spin–orbit coupling is added to the collinear state by second variation. In r²SCAN the spin moments within atomic spheres are Ti1 −0.28, Ti2 −0.28, Ti3 −0.10, Co1 1.41, Co2 1.39 μB.", "The spins come out lying in the plane at right angles to c. Along c they cost 0.0041 meV per magnetic atom more, so K = −0.0186 MJ/m³, to within about 0.0167 from the k-points and how they are summed. K is too near its error, so which direction is easier isn't settled.", "In meV per magnetic atom, the energy along a less that along c is made of +0.0025 from spin–orbit coupling in second variation with smearing, −0.0029 from removing the smearing and −0.0037 from the dipolar fields between the atoms (without a sample's shape). Half the change in each element's spin–orbit energy is Ti −0.0016, Nb +0.0069, Co −0.0032. That splits what two elements cause together equally between them, and would add up to the first part if second order were exact. The shares leave out what removing the smearing adds, so they are at best a rough guide to which element causes the anisotropy.", "Orbital moments are means over a site's atoms, projected on orthogonalised (Löwdin) atomic orbitals, in second variation, and positive where parallel to the atom's spin.", "The anisotropy field 2|K|/M would be 0.160 T, but no field, magnetic hardness or energy product is given as a value, since K's sign isn't settled.", "The elements' parts nearly cancel, so second variation may be far off a self-consistent result.", "The dipolar part is summed over the spin density of the run without spin–orbit coupling. It leaves out each atom's field on itself, taking an atom to be all the points that lie nearest to it. With touching spheres as the atoms, it would be −0.0036 meV per magnetic atom, in place of −0.0037.", "In its projected form, r²SCAN sees the spin density only along the direction that is being tested, so a tilt of the spins away from that direction has no exchange field.", "The finest k-mesh has 4,056 points. The directions' energies are summed on it by tetrahedra, which have no smearing but converge more slowly with the k-mesh. The density, the spin and orbital moments and the elements' shares have a Gaussian smearing of 0.1 eV. The PAW data and the cutoff, of 561 eV, are the defaults of the DFT code."]}, "run_times": {"this_property": ["r²SCAN single point (10 atoms, 507 k-points, spin-polarised): 50 s on 4 vCPUs (Intel Xeon).", "NumPy and SciPy, dipolar sum over the spin density: 7 s on 4 vCPUs (Intel Xeon).", "r²SCAN single point with force-theorem magnetic anisotropy, continued from the converged state (10 atoms, 507 k-points, 4,056-point k-mesh for the non-self-consistent bands, spin-polarised): 7.3 min on 4 vCPUs (Intel Xeon).", "Together these used 33 vCPU-minutes."]}}